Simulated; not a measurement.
{"formula": "MnPt7", "space_group": "Fm-3m", "property": "surface energy and work function", "of": {"face": "(1 1 0)", "termination": "half a plane of Pt, with MnPt3 at 1.39 Å beneath it as cut"}, "method": {"name": "r²SCAN on a slab", "program": "dft", "known_error": "In our r²SCAN tests on four faces of Fe and Ni, work functions were 0.25 to 1.0 eV too low, and Fe's mean surface energy matched measurement; other magnets' are untested."}, "notes": ["The slab was started in the crystal's magnetic order, and no other was tried at the face.", "The surface stress is rough: in our test on one face of a metal, it went from 0.8 to 1.9 N/m with the mesh and the thickness.", "The moments are sizes, for each element's outermost atoms, however deep those lie. Each is within a sphere whose radius is about 0.4 of its atom's shortest bond, so a change in that bond at the face changes the value by that alone.", "The cut leaves half of one plane on each side, and a face that ends in a whole plane can have very different values.", "The cut breaks 41.3 Pt–Pt (2.78 Å) and 13.8 Mn–Pt (2.78 Å) bonds per nm², for the two new faces together.", "The slab is bare and stoichiometric. A learned potential (PET-OMat) chose its cut and starting positions, from which r²SCAN relaxed it. A reconstruction may have been missed, and no other thickness was tried.", "The values leave out spin–orbit coupling.", "The remaining notes are on the crystal's structure and ground state.", "r²SCAN can give a metal moments that are too large, or that the real one lacks, and can choose the wrong order."], "structure": {"cell": {"a": 7.859}, "sites": [["Mn", "4a", 0, 0, 0], ["Pt", "4b", 0.5, 0.5, 0.5], ["Pt", "24d", 0, 0.25, 0.25]], "relaxed_in": "r²SCAN", "starting_structure": "a calculated one from the Open Quantum Materials Database", "slab": {"atoms": 32, "thickness_A": 11.1, "surface_cell": {"a": 5.56, "b": 7.84, "gamma": 90.0}}}, "values": {"surface_energy_J_per_m2": 1.96, "work_function_eV": 5.16, "tensile_surface_stress_averaged_over_directions_N_per_m": 2.9, "outer_atoms_move_out_from_slab_middle_A": {"Pt": -0.23}, "moment_within_spheres_of_topmost_atoms_μB": {"Mn": 4.26}, "their_moment_within_spheres_in_the_crystal_μB": {"Mn": 4.2}}, "ground_state": {"method": "r²SCAN", "program": "dft", "energy_above_hull_meV_per_atom": 0, "magnetic_order": "antiferromagnetic"}, "notes_on_the_results": {"notes": ["Another cut of this face gives 2.09 J/m², as the mean of its two sides."]}, "run_times": {"this_property": ["The learned potential PET-OMat, first guess at the structure, which DFT may not use (16 atoms): 9 s on 4 vCPUs (AMD EPYC).", "The learned potential PET-OMat, screening and relaxations of candidate slabs, 3 runs (at most 96 atoms): from 33 s (1 face) to 2.0 min (7 faces) on 16 vCPUs, summing to 3.4 min.", "r²SCAN relaxation in a fixed cell (48 atoms, 28 k-points, spin-polarised, cell with vacuum, 4 steps): 2.5 min on 16 vCPUs (AMD EPYC).", "r²SCAN single point (48 atoms, 60 k-points, spin-polarised, cell with vacuum): 10 s on one H100 GPU.", "r²SCAN single point (16 atoms, 900 k-points, spin-polarised): 50 s on 16 vCPUs (AMD EPYC).", "r²SCAN relaxation in a fixed cell, 3 runs (32 atoms, spin-polarised, cell with vacuum): from 55 s (49 k-points, 5 steps) to 2.7 min (35 k-points, 6 steps) on 16 vCPUs (AMD EPYC), summing to 5.5 min.", "r²SCAN single point, 5 runs (spin-polarised): from 35 s (16 atoms, 900 k-points) to 2.9 min (32 atoms, 70 k-points, cell with vacuum) on 16 vCPUs (AMD EPYC), summing to 8.2 min.", "Together these used 5.5 vCPU-hours and 10 s of an H100.", "These runs were for 4 cuts of its faces together."]}}